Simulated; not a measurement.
{"formula": "In(NO3)3", "space_group": "Cc", "property": "point defect", "of": {"defect": "O vacancy", "site_is_one_of": [["O", "4a", 0.0424, 0.3321, 0.8116], ["O", "4a", 0.0559, 0.3864, 0.3635], ["O", "4a", 0.1615, 0.0593, 0.0649], ["O", "4a", 0.1908, 0.2958, 0.2156], ["O", "4a", 0.3361, 0.1312, 0.2678], ["O", "4a", 0.3648, 0.3312, 0.5858], ["O", "4a", 0.4074, 0.5103, 0.8023], ["O", "4a", 0.4879, 0.0118, 0.5952], ["O", "4a", 0.5246, 0.4723, 0.7075]]}, "method": {"name": "HSE06 supercell at one k-point, with the atoms held where r²SCAN left them after a search in PBEsol, and corrected for its size", "program": "VASP 6.6.1, with our DFT code for the band gap and the permittivities, and pydefect 0.10.1 for the correction", "known_error": "Seven anion vacancies' levels were 0.5 eV from measured ones on average."}, "notes": ["Only the nearest neighbours are listed, so longer bonds may be left out.", "The remaining notes are on the crystal's structure and ground state.", "The gap in r²SCAN is typically 20 to 30% too narrow, by our tests."], "caution": "Some of these results are doubtful; see the notes after them.", "structure": {"cell": {"a": 13.713, "b": 7.641, "c": 8.842, "beta": 122.23}, "sites": [["In", "4a", 0, 0.2292, 0], ["N", "4a", 0.0294, 0.4918, 0.7616], ["N", "4a", 0.2309, 0.162, 0.1845], ["N", "4a", 0.4321, 0.4388, 0.6996], ["O", "4a", 0.0424, 0.3321, 0.8116], ["O", "4a", 0.0559, 0.3864, 0.3635], ["O", "4a", 0.1615, 0.0593, 0.0649], ["O", "4a", 0.1908, 0.2958, 0.2156], ["O", "4a", 0.3361, 0.1312, 0.2678], ["O", "4a", 0.3648, 0.3312, 0.5858], ["O", "4a", 0.4074, 0.5103, 0.8023], ["O", "4a", 0.4879, 0.0118, 0.5952], ["O", "4a", 0.5246, 0.4723, 0.7075]], "relaxed_in": "r²SCAN", "starting_structure": "a calculated one from the Alexandria database"}, "values": {"host_band_gap_eV": 5.3, "stable_charges": [1, 0], "further_charges_may_be_stable": true, "transition_levels": [{"charges": "+1/0", "above_valence_band_eV": 0.9, "below_conduction_band_eV": 4.4}]}, "ground_state": {"method": "r²SCAN", "program": "our DFT code", "energy_above_hull_meV_per_atom": 0, "magnetic_order": "none"}, "notes_on_the_results": {"notes": ["Charges from +2 to 0 were calculated, in a supercell of 104 atoms whose images lie 11.7 Å apart. There, at one mean-value k-point, away from Γ, VASP relaxed seven defect structures with PBEsol, and then, with r²SCAN, the best at each charge that the defect held. A relaxation stops, often at its first step in the second functional, once it is predicted to gain under 4 meV more in the first or 8 meV in the second, and that gain is counted. One that runs out of steps may have up to 50 meV left. The size correction (after Kumagai and Oba) uses a static permittivity of 4.3 to 5.6 by axis. Of the nine sites that O has, only three were calculated.", "VASP then ran HSE06 on two of the defect's structures and on the perfect cell, with the atoms held. Those are the states that were stable in r²SCAN or might become so, and the hybrid hasn't tested any other charge. The valence-band top is the perfect cell's highest level, moved by r²SCAN's step from its k-point to the true top, and the gap of 5.3 eV is HSE06's by our DFT code.", "As the Fermi level rises through the gap, the defect's charge goes from +1 to 0. (+1/0) lies 0.90 eV above the valence-band top and 4.40 eV below the conduction-band bottom. No negative state was found to be stable in the gap.", "Counting from the valence-band top, the study from r²SCAN's energies, in the same gap, has (+1/0) at 1.01 eV.", "At a charge of +1, with one unpaired electron and 96% of the atoms' spin on one N and two O, one O atom nearby moves 1.0 Å, to lie between two empty sites, and then has 1 N at 1.29 Å, while 3 other O atoms move 0.5 to 0.6 Å. At a charge of 0, its nearest N (at first 1.26 Å away) moves about 0.25 Å inwards.", "At a charge of +1, HSE06 leaves a force of 1.4 eV/Å, net of any in the perfect cell, on an atom, so that state might gain up to some tenths of an eV by relaxing.", "It didn't settle on every site, so a lower one may have been missed. No run was made at a negative charge, since the search stops where PBEsol shows no level of the defect's own for more electrons, so such a state isn't ruled out.", "In the study in r²SCAN, the last hole at a charge of +1 is bound hardly more deeply, if at all, than one that traps itself in the perfect crystal, which gains 1.37 eV with its self-interaction avoided. So it may belong or pass to the host, and that charge may not be stable. HSE06 often makes so wide a gap too narrow, by a few tenths of an eV or, in the widest, by over 2 eV, so levels may lie further from one edge or both than is given, and one just inside the true gap may be missed.", "The remaining notes are on the crystal's structure and ground state.", "The crystal's relaxation moved far from the starting structure."]}, "run_times": {"this_property": ["Our DFT code, r²SCAN single point (26 atoms, 3×3×3 k-mesh): 17 s on 4 vCPUs (AMD EPYC).", "Our DFT code, HSE06 single point with band energies (26 atoms, 16 k-points, bands at 1 k-point): 93 s on 16 vCPUs (AMD EPYC).", "Our DFT code, r²SCAN single point with band energies (26 atoms, 60 k-points, bands at 4 k-points): 12 s on 16 vCPUs (AMD EPYC).", "Our DFT code, r²SCAN DFPT Γ-point phonons, permittivity and Born charges with their ground state (26 atoms, 3×3×3 k-mesh, further k-points of its own for the field's response): 82 s on 16 vCPUs (AMD EPYC).", "pydefect, finite-size charge corrections, 7 runs: 2 to 3 s each on 4 vCPUs (Intel Xeon), summing to 17 s.", "Its runs, timed or not, include those on the perfect crystal, and the semilocal search for the defect's structures."]}}